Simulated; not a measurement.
{"series": "Guests put into the same voids of amorphous TiSi, in which only the guest changes", "guest": "B", "host": "amorphous TiSi", "what": "One extra B atom, put in turn into each cell's roomiest void and the roomiest that lies 4.5 Å or more from that, and the lowest way that was found out of the place in which it comes to rest. That can be the site of a host atom, which it has pushed away. These are single hops, often uphill or with neighbours moving too, and not a path across the film.", "method": "Plane-wave PAW DFT in our DFT code, in neutral cells at the host's own lattice, with a Gaussian smearing of 0.1 eV and no vibrational terms. r²SCAN relaxed the atoms to about 0.025 eV/Å, and ran climbing-image elastic bands to 0.06, at the one k-point (¼, ¼, ¼) and without the program's default test that a top has only one unstable direction. Its energies are single points with a search for lower electronic states, on a shifted 2×2×2 mesh, with a smooth cutoff centred on 510 eV, and are extrapolated to no smearing. PBEsol and RPBE have the same structures, scaled to the host's volume in that functional, with no relaxation or search of their own, so a very low barrier can come out negative. They start from r²SCAN's state, or for a foreign guest from V to Ni afresh, with a moment on it.", "search": "The learned potential PET-MAD-S 1.6 let the guest fall, up to six times, to any lower state that it found within 2 Å or behind a barrier under 0.3 eV. It then pulled it in up to 16 directions until it rested in a well 2 Å or more away, and relaxed up to six of those paths. r²SCAN ran up to four of the lowest. From r²SCAN's start, another learned potential then made bands to up to 32 points around the guest, and r²SCAN ran up to three of the lowest. Where r²SCAN met a lower start, both searches proposed again from there, for up to six rounds in all. r²SCAN's lowest band from the last start that moves the guest 1.8 Å or more is given, with any that ends in a well preferred.", "definitions": "The solution energy is the cell's with the guest, less the host's and that of an atom of the guest's element. Where the host relaxed to a lower state once the guest was taken out, that state is the reference (host_settled_by_eV). The barrier is the path's top over its start, and the top over the element is the sum of those two. Any settling of the glass along the path counts in its top and end. An element's reference is its crystal, relaxed in each functional: α-rhombohedral B. A rate is (kT/h) exp(−barrier/kT), with that prefactor assumed, for a guest that is already at the start. It ignores the hop back, and so is no rate of diffusion. Neighbours lie within 0.45 Å of the sum of the two covalent radii. Charges and volumes are Bader's, and are null where the program warned of unstable basins at or beside the guest, and for Be, whose charges proved erratic. Moments are Hirshfeld's, and in a host that is otherwise no magnet a small one on the cell alone may be an artefact. atoms_near lists those within 3.6 Å of the guest, by their x, y and z from it in Å. band is at the one k-point, and gives each image's distance of the guest from its start in Å, and its energy in eV. Of the other bands, an unfinished one was usually stopped as too high, so its top is no saddle, and one to no well ends under 0.05 eV below its top. band's_warnings are the program's own codes. estimated_change_at_a_relaxed_volume_eV comes from the pressures and the bulk modulus, and isn't included in any value.", "lab_check": "This missed its check. It rests on three loose measurements of Cu's activation energy, with a mark of 25% on average. The last probably includes the energy of solution, and our mean top over the element is 58% under it. We found no value that we could use for amorphous Ta–N, Ta–Si–N, Ti–Si–N, W–N or a carbide. In 32 scored cases in metallic glasses the same barrier was on average 53% off, and too low in all. So these single hops' barriers and rates shouldn't be taken for those of long-range diffusion. No solution energy was checked.", "known_errors": "Sites differ, so in nitrides and carbides a case's mean solution energy has a standard error of about 0.24 eV (34% of its typical size), and its mean barrier one of 0.23 eV (18%). In other hosts those are 0.16 eV (26%) and 0.18 eV (16%). A missed path leaves a barrier too high, and a missed site leaves a solution energy too high and usually its barrier too low. A settling of the glass that no run exposed counts as binding, and leaves a solution energy too low. The later rounds of the search lowered the first round's top by over 0.1 eV in 161 of 791 voids. In 5% of hops the motion across the top is chiefly the host's, so the barrier of the guest's own step may differ. In 15 cases, a search twice as hard from another seed moved 90 solution energies by a mean of 0.24 eV (31% of their mean size): 22 down and 14 up by over 0.1 eV, and at worst by 2.0. It moved 88 barriers by a mean of 0.29 eV (22% of their mean size): 22 down and 24 up by over 0.1 eV, and at worst by 2.5. It moved those 15 cases' mean barriers by a mean of 0.16 eV (12% of their mean size). Going from the one k-point to the mesh moved 1309 barriers of voids and vacancies by a mean of 0.05 eV (5% of their mean size), and a 3×3×3 mesh then moved 16 voids' barriers by a mean of 0.02 eV (1% of their mean size). VASP's r²SCAN, on the same structures, differed from 23 barriers by a mean of 0.005 eV (0.5% of their mean size). The test of a top's order left 13 voids' barriers unchanged, 12 of them in metallic glasses. Three more, in trial cells of nitrides, gave no comparison, as the repeat found a lower start. No larger cell was tried.", "the_host": {"cells": "3 periodic cells with no surface, chosen from four or five for a low energy and no strong Bragg peak, though so small a cell can be partly ordered or demixed. Learned potentials quenched them from the melt (NEP89, under 1 GPa, at about 2, 10 and 30 K/ps). The learned PET-MAD-S 1.6 annealed each briefly and kept whichever of 450 or more local disturbances, swaps of unlike atoms among them, lowered it, and r²SCAN relaxed it to about zero stress. Such a glass can still settle further, and a deposited film can be more porous, less pure or crystalline.", "atoms_in_a_cell": {"Si": 54, "Ti": 54}, "in_r²SCAN_without_spin": {"density_g_cm3": 4.21, "one_cell's_rough_bulk_modulus_GPa": 140, "states_at_the_Fermi_level_per_eV_and_atom": 0.58, "mean_Bader_charges_e": {"Si": -1.16, "Ti": 1.16}}}, "over_the_voids": {"solution_energy_eV": {"count": 6, "mean": {"r²SCAN": 0.04, "PBEsol": -0.05, "RPBE": 0.07}, "r²SCAN's_range": [-0.81, 0.55], "r²SCAN's_standard_error": 0.19, "methods'_agreement_beyond_0.05_eV": {"on_each_member's_sign": {"agree": 6, "disagree": 0}, "on_each_pair's_order": {"agree": 15, "disagree": 0}}}, "barrier_eV": {"count": 6, "mean": {"r²SCAN": 0.81, "PBEsol": 0.81, "RPBE": 0.75}, "r²SCAN's_range": [0.37, 1.58], "r²SCAN's_standard_error": 0.18, "methods'_agreement_beyond_0.05_eV": {"on_each_member's_sign": {"agree": 6, "disagree": 0}, "on_each_pair's_order": {"agree": 12, "disagree": 2, "too_close_to_tell": 1}}}, "top_over_the_element_eV": {"count": 6, "mean": {"r²SCAN": 0.84, "PBEsol": 0.76, "RPBE": 0.82}, "r²SCAN's_range": [0.59, 1.11], "r²SCAN's_standard_error": 0.07, "methods'_agreement_beyond_0.05_eV": {"on_each_member's_sign": {"agree": 6, "disagree": 0}, "on_each_pair's_order": {"agree": 12, "disagree": 1, "too_close_to_tell": 2}}}}, "voids": [{"cell": 1, "took_the_site_of_a_host_atom": "Si", "doubts": ["Some of these results are doubtful; see the notes after them."], "solution_energy_eV": {"r²SCAN": 0.1, "PBEsol": 0.05, "RPBE": 0.12}, "barrier_eV": {"r²SCAN": 0.67, "PBEsol": 0.58, "RPBE": 0.63}, "top_over_the_element_eV": {"r²SCAN": 0.76, "PBEsol": 0.63, "RPBE": 0.75}, "end_over_start_eV": {"r²SCAN": 0.42, "PBEsol": 0.49, "RPBE": 0.4}, "log10_of_the_hop's_rate_per_s": {"100 °C": {"r²SCAN": 3.9, "PBEsol": 5.0, "RPBE": 4.4, "spread": 1.1}, "400 °C": {"r²SCAN": 8.2, "PBEsol": 8.8, "RPBE": 8.4, "spread": 0.6}}, "host_settled_by_eV": {"r²SCAN": 0.55}, "in_r²SCAN": {"start's_distance_from_the_void_Å": 4.1, "at_the_start": {"neighbours": {"Si": {"count": 2, "shortest_Å": 2.03, "mean_Å": 2.03}, "Ti": {"count": 5, "shortest_Å": 2.14, "mean_Å": 2.33}}, "charge_e": -2.07, "volume_Å³": 13.9, "moment_μB": 0.0, "atoms_near": "Si -1.80 0.74 0.57; Si 0.89 -1.78 -0.37; Ti -0.82 0.70 -1.85; Ti 0.11 -0.83 2.00; Ti 0.34 2.09 0.98; Ti 2.29 0.27 -0.89; Ti -1.86 -1.74 0.00; Si 2.32 0.55 1.79; Si -1.29 -1.82 -2.65; Si -1.08 3.19 -0.86"}, "host_atoms_displaced_over_1_Å_at_the_start": {"Si": 3, "Ti": 2}, "rise_in_the_cell's_pressure_on_insertion_GPa": 0.43, "estimated_change_at_a_relaxed_volume_eV": {"solution_energy": -0.01, "barrier": 0.0}, "at_the_top": {"neighbours": {"Si": {"count": 1, "shortest_Å": 2.14, "mean_Å": 2.14}, "Ti": {"count": 5, "shortest_Å": 2.21, "mean_Å": 2.41}}, "charge_e": -1.42, "volume_Å³": 13.3, "moment_μB": 0.0, "atoms_near": "Si 0.64 -2.04 -0.12; Ti -1.64 0.67 -1.31; Ti -0.15 1.82 1.40; Ti 2.42 -0.06 0.01; Ti -0.24 -1.08 2.19; Si 0.85 0.02 -2.43; Si -2.31 0.33 1.14; Ti 0.97 2.22 -1.10; Ti -2.12 -2.05 0.24; Si 1.85 0.34 2.37; Si -1.46 -2.04 -2.30; Si -1.30 3.14 -0.55"}, "moving_most_across_the_top": "the guest", "at_the_end": {"neighbours": {"Si": {"count": 2, "shortest_Å": 2.06, "mean_Å": 2.15}, "Ti": {"count": 4, "shortest_Å": 2.19, "mean_Å": 2.33}}, "charge_e": -1.72, "volume_Å³": 14.6, "moment_μB": 0.0}, "jump_Å": 2.02, "neighbours_left_behind": 4, "other_atoms_that_moved_over_1_Å": ["Ti 1.2"], "band": [[0.0, 0.0], [0.1, 0.03], [0.1, 0.13], [0.1, 0.42], [0.5, 0.67], [1.0, 0.56], [1.1, 0.52], [1.1, 0.48], [1.6, 0.53], [1.9, 0.35], [2.0, 0.37]], "band's_warnings": ["neb_end_point"], "other_bands'_tops_eV": ["0.68", "0.68", "0.78", "0.78", "0.78", "0.84 (unfinished)"], "moved_with_spin": false, "rise_in_the_cell's_pressure_from_start_to_top_GPa": -0.11}, "notes_on_the_results": {"doubts": ["The host settled by 0.6 eV around this guest, so its cell is no longer quite the one that other guests met."]}}, {"cell": 1, "solution_energy_eV": {"r²SCAN": 0.3, "PBEsol": 0.19, "RPBE": 0.3}, "barrier_eV": {"r²SCAN": 0.62, "PBEsol": 0.67, "RPBE": 0.56}, "top_over_the_element_eV": {"r²SCAN": 0.91, "PBEsol": 0.86, "RPBE": 0.86}, "end_over_start_eV": {"r²SCAN": -0.34, "PBEsol": -0.29, "RPBE": -0.25}, "log10_of_the_hop's_rate_per_s": {"100 °C": {"r²SCAN": 4.6, "PBEsol": 3.9, "RPBE": 5.3, "spread": 1.4}, "400 °C": {"r²SCAN": 8.5, "PBEsol": 8.1, "RPBE": 8.9, "spread": 0.8}}, "in_r²SCAN": {"start's_distance_from_the_void_Å": 1.0, "at_the_start": {"neighbours": {"Si": {"count": 4, "shortest_Å": 2.0, "mean_Å": 2.13}, "Ti": {"count": 4, "shortest_Å": 2.35, "mean_Å": 2.46}}, "charge_e": -1.98, "volume_Å³": 13.2, "moment_μB": 0.0, "atoms_near": "Si 1.55 1.23 -0.28; Si -2.07 0.14 -0.19; Si 0.24 -0.47 -2.11; Si -0.85 1.63 1.33; Ti -0.79 -2.20 -0.24; Ti 0.95 -0.08 2.20; Ti 1.94 -1.50 -0.51; Ti -0.49 1.98 -1.60; Si -1.48 -1.47 2.33; Si 0.75 -2.58 1.86; Ti -2.32 -0.38 -2.65"}, "host_atoms_displaced_over_1_Å_at_the_start": {}, "rise_in_the_cell's_pressure_on_insertion_GPa": 0.29, "estimated_change_at_a_relaxed_volume_eV": {"solution_energy": 0.0, "barrier": -0.01}, "at_the_top": {"neighbours": {"Si": {"count": 4, "shortest_Å": 2.05, "mean_Å": 2.13}, "Ti": {"count": 3, "shortest_Å": 2.23, "mean_Å": 2.48}}, "charge_e": -1.77, "volume_Å³": 12.8, "moment_μB": 0.0, "atoms_near": "Si 0.92 -1.62 0.85; Si -0.47 2.07 0.15; Si -1.73 0.54 -1.20; Si -1.65 -0.99 1.05; Ti 1.63 0.87 1.24; Ti -0.70 -1.91 -1.26; Si 1.72 1.68 -1.28; Ti 2.21 -0.99 -1.45; Ti -1.02 1.10 2.58; Si 0.51 0.04 -3.04"}, "moving_most_across_the_top": "the guest", "at_the_end": {"neighbours": {"Si": {"count": 3, "shortest_Å": 1.98, "mean_Å": 2.01}, "Ti": {"count": 5, "shortest_Å": 2.38, "mean_Å": 2.55}}, "charge_e": -2.36, "volume_Å³": 15.3, "moment_μB": 0.0}, "jump_Å": 2.17, "neighbours_left_behind": 4, "other_atoms_that_moved_over_1_Å": [], "band": [[0.0, 0.0], [0.9, 0.04], [0.8, 0.23], [0.7, 0.23], [1.1, 0.56], [1.6, 0.49], [2.1, -0.08], [2.2, -0.52], [2.2, -0.34], [2.1, -0.26], [2.2, -0.37]], "band's_warnings": ["neb_end_point"], "other_bands'_tops_eV": ["0.56", "0.83", "0.84", "0.85", "0.89 (unfinished)"], "moved_with_spin": false, "rise_in_the_cell's_pressure_from_start_to_top_GPa": 0.41}}, {"cell": 2, "solution_energy_eV": {"r²SCAN": -0.13, "PBEsol": -0.18, "RPBE": -0.06}, "barrier_eV": {"r²SCAN": 1.05, "PBEsol": 0.88, "RPBE": 0.95}, "top_over_the_element_eV": {"r²SCAN": 0.92, "PBEsol": 0.7, "RPBE": 0.89}, "end_over_start_eV": {"r²SCAN": 0.47, "PBEsol": 0.49, "RPBE": 0.46}, "log10_of_the_hop's_rate_per_s": {"100 °C": {"r²SCAN": -1.3, "PBEsol": 1.0, "RPBE": 0.1, "spread": 2.3}, "400 °C": {"r²SCAN": 5.3, "PBEsol": 6.5, "RPBE": 6.1, "spread": 1.2}}, "in_r²SCAN": {"start's_distance_from_the_void_Å": 1.0, "at_the_start": {"neighbours": {"Si": {"count": 3, "shortest_Å": 1.99, "mean_Å": 2.09}, "Ti": {"count": 4, "shortest_Å": 2.28, "mean_Å": 2.46}}, "charge_e": -1.8, "volume_Å³": 13.9, "moment_μB": 0.0, "atoms_near": "Si -1.11 -1.65 -0.05; Si 1.96 -0.48 0.55; Si -0.84 1.69 -1.08; Ti 0.74 1.85 1.10; Ti -2.07 0.52 0.93; Ti 0.20 -1.43 2.12; Ti -1.20 -0.64 -2.27; Si 1.34 -0.76 -2.46; Si 2.52 2.36 -0.99"}, "host_atoms_displaced_over_1_Å_at_the_start": {}, "rise_in_the_cell's_pressure_on_insertion_GPa": 0.18, "estimated_change_at_a_relaxed_volume_eV": {"solution_energy": 0.0, "barrier": 0.0}, "at_the_top": {"neighbours": {"Si": {"count": 3, "shortest_Å": 2.11, "mean_Å": 2.19}, "Ti": {"count": 4, "shortest_Å": 2.22, "mean_Å": 2.43}}, "charge_e": -1.36, "volume_Å³": 12.1, "moment_μB": 0.0, "atoms_near": "Si 1.50 1.33 -0.66; Si -2.18 0.22 -0.20; Ti -0.69 0.45 2.06; Si 0.51 -1.79 1.29; Ti -0.27 0.38 -2.22; Si 1.98 0.03 1.58; Ti -0.77 2.46 -0.32; Ti 2.16 -0.99 -1.11; Si -0.15 -2.20 -1.64; Ti 1.53 2.47 1.86"}, "moving_most_across_the_top": "the guest", "at_the_end": {"neighbours": {"Si": {"count": 2, "shortest_Å": 1.97, "mean_Å": 2.0}, "Ti": {"count": 6, "shortest_Å": 2.35, "mean_Å": 2.48}}, "charge_e": -2.07, "volume_Å³": 14.7, "moment_μB": 0.0}, "jump_Å": 3.39, "neighbours_left_behind": 6, "other_atoms_that_moved_over_1_Å": ["Si 1.7"], "band": [[0.0, 0.0], [0.3, 0.09], [1.1, 0.8], [1.6, 0.72], [1.9, 0.84], [2.1, 1.03], [2.5, 0.95], [3.1, 0.64], [3.4, 0.46]], "other_bands'_tops_eV": ["1.30", "1.29 (unfinished)", "1.31 (unfinished)", "1.31 (unfinished)", "1.31 (unfinished)"], "moved_with_spin": false, "rise_in_the_cell's_pressure_from_start_to_top_GPa": -0.07}}, {"cell": 2, "solution_energy_eV": {"r²SCAN": 0.55, "PBEsol": 0.42, "RPBE": 0.5}, "barrier_eV": {"r²SCAN": 0.57, "PBEsol": 0.73, "RPBE": 0.59}, "top_over_the_element_eV": {"r²SCAN": 1.11, "PBEsol": 1.15, "RPBE": 1.09}, "end_over_start_eV": {"r²SCAN": 0.17, "PBEsol": 0.18, "RPBE": 0.21}, "log10_of_the_hop's_rate_per_s": {"100 °C": {"r²SCAN": 5.3, "PBEsol": 3.0, "RPBE": 4.9, "spread": 2.3}, "400 °C": {"r²SCAN": 8.9, "PBEsol": 7.7, "RPBE": 8.7, "spread": 1.2}}, "in_r²SCAN": {"start's_distance_from_the_void_Å": 0.9, "at_the_start": {"neighbours": {"Si": {"count": 3, "shortest_Å": 2.02, "mean_Å": 2.05}, "Ti": {"count": 4, "shortest_Å": 2.18, "mean_Å": 2.46}}, "charge_e": -2.24, "volume_Å³": 13.9, "moment_μB": 0.0, "atoms_near": "Si -0.69 -0.15 1.89; Si 0.18 1.81 0.89; Si -0.71 1.34 -1.45; Ti 0.37 -2.14 0.07; Ti 1.31 -0.30 -1.89; Ti 2.40 0.11 0.81; Si -1.19 -1.12 -2.02; Ti -2.52 -1.21 0.38; Si 1.85 2.05 -1.06; Ti -2.47 1.78 0.56; Si -2.99 0.39 -1.70; Si 1.69 -1.75 2.60"}, "host_atoms_displaced_over_1_Å_at_the_start": {}, "rise_in_the_cell's_pressure_on_insertion_GPa": 0.47, "estimated_change_at_a_relaxed_volume_eV": {"solution_energy": -0.01, "barrier": -0.01}, "at_the_top": {"neighbours": {"Si": {"count": 3, "shortest_Å": 2.03, "mean_Å": 2.06}, "Ti": {"count": 3, "shortest_Å": 2.13, "mean_Å": 2.4}}, "charge_e": -2.05, "volume_Å³": 14.4, "moment_μB": 0.0, "atoms_near": "Si -1.83 0.43 0.75; Si -0.47 1.96 -0.30; Si 1.02 -1.13 1.47; Ti -0.46 -1.79 -1.05; Ti 2.02 0.75 -0.31; Ti 0.53 0.11 -2.83; Si 1.06 2.05 1.77; Ti -1.61 -1.82 1.97; Ti -0.26 0.44 3.10; Si -1.52 1.72 -2.54; Si 1.04 2.49 -2.18"}, "moving_most_across_the_top": "the guest", "at_the_end": {"neighbours": {"Si": {"count": 4, "shortest_Å": 1.98, "mean_Å": 2.14}, "Ti": {"count": 4, "shortest_Å": 2.28, "mean_Å": 2.45}}, "charge_e": -1.86, "volume_Å³": 12.8, "moment_μB": 0.0}, "jump_Å": 2.36, "neighbours_left_behind": 3, "other_atoms_that_moved_over_1_Å": [], "band": [[0.0, 0.0], [0.4, 0.14], [0.8, 0.38], [1.1, 0.35], [1.4, 0.55], [1.8, 0.31], [2.1, 0.18], [2.4, 0.15]], "other_bands'_tops_eV": ["0.55", "0.55", "0.55", "0.62", "0.62"], "moved_with_spin": false, "rise_in_the_cell's_pressure_from_start_to_top_GPa": 0.33}}, {"cell": 3, "solution_energy_eV": {"r²SCAN": -0.81, "PBEsol": -0.9, "RPBE": -0.68}, "barrier_eV": {"r²SCAN": 1.58, "PBEsol": 1.68, "RPBE": 1.44}, "top_over_the_element_eV": {"r²SCAN": 0.77, "PBEsol": 0.78, "RPBE": 0.76}, "end_over_start_eV": {"r²SCAN": 1.29, "PBEsol": 1.41, "RPBE": 1.18}, "log10_of_the_hop's_rate_per_s": {"100 °C": {"r²SCAN": -8.4, "PBEsol": -9.7, "RPBE": -6.6, "spread": 3.1}, "400 °C": {"r²SCAN": 1.3, "PBEsol": 0.6, "RPBE": 2.3, "spread": 1.7}}, "in_r²SCAN": {"start's_distance_from_the_void_Å": 0.1, "at_the_start": {"neighbours": {"Si": {"count": 4, "shortest_Å": 2.1, "mean_Å": 2.21}, "Ti": {"count": 5, "shortest_Å": 2.3, "mean_Å": 2.45}}, "charge_e": -1.73, "volume_Å³": 12.5, "moment_μB": 0.0, "atoms_near": "Si -1.78 1.06 -0.37; Si 0.20 -1.25 -1.74; Si 1.48 0.32 1.59; Ti -1.09 0.08 2.02; Ti 0.83 -2.03 0.74; Si 0.34 1.46 -1.85; Ti 2.24 0.07 -0.83; Ti 0.41 2.36 0.60; Ti -2.30 -1.43 -0.58; Ti -1.81 0.31 -3.00"}, "host_atoms_displaced_over_1_Å_at_the_start": {}, "rise_in_the_cell's_pressure_on_insertion_GPa": 0.07, "estimated_change_at_a_relaxed_volume_eV": {"solution_energy": 0.0, "barrier": -0.01}, "at_the_top": {"neighbours": {"Si": {"count": 3, "shortest_Å": 1.98, "mean_Å": 2.06}, "Ti": {"count": 3, "shortest_Å": 2.41, "mean_Å": 2.46}}, "charge_e": -1.91, "volume_Å³": 14.9, "moment_μB": 0.0, "atoms_near": "Si 0.99 -1.65 -0.47; Si 0.65 1.87 -0.51; Si -1.45 1.33 0.91; Ti -1.60 0.72 -1.66; Ti -2.08 -1.13 0.68; Ti 2.44 0.28 0.46; Ti 1.11 -1.76 2.09; Ti 1.43 0.00 -2.68; Ti -0.96 -2.30 -2.06; Si -0.47 -3.21 0.54; Ti -0.68 0.33 3.25; Ti 0.77 2.70 2.04; Si 1.90 0.59 2.95"}, "moving_most_across_the_top": "the guest", "at_the_end": {"neighbours": {"Si": {"count": 3, "shortest_Å": 1.95, "mean_Å": 2.15}, "Ti": {"count": 5, "shortest_Å": 2.18, "mean_Å": 2.49}}, "charge_e": -1.91, "volume_Å³": 14.3, "moment_μB": 0.0}, "jump_Å": 2.03, "neighbours_left_behind": 4, "other_atoms_that_moved_over_1_Å": [], "band": [[0.0, 0.0], [0.2, 0.16], [0.6, 0.61], [1.0, 1.27], [1.4, 1.58], [1.8, 1.39], [2.0, 1.29]], "other_bands'_tops_eV": ["1.58", "1.58", "1.78 (unfinished)", "1.79 (unfinished)", "2.40 (unfinished)"], "moved_with_spin": false, "rise_in_the_cell's_pressure_from_start_to_top_GPa": 0.49}}, {"cell": 3, "solution_energy_eV": {"r²SCAN": 0.23, "PBEsol": 0.11, "RPBE": 0.22}, "barrier_eV": {"r²SCAN": 0.37, "PBEsol": 0.33, "RPBE": 0.36}, "top_over_the_element_eV": {"r²SCAN": 0.59, "PBEsol": 0.44, "RPBE": 0.57}, "end_over_start_eV": {"r²SCAN": 0.24, "PBEsol": 0.32, "RPBE": 0.26}, "log10_of_the_hop's_rate_per_s": {"100 °C": {"r²SCAN": 7.9, "PBEsol": 8.4, "RPBE": 8.1, "spread": 0.5}, "400 °C": {"r²SCAN": 10.4, "PBEsol": 10.7, "RPBE": 10.5, "spread": 0.3}}, "in_r²SCAN": {"start's_distance_from_the_void_Å": 0.7, "at_the_start": {"neighbours": {"Si": {"count": 2, "shortest_Å": 2.01, "mean_Å": 2.08}, "Ti": {"count": 5, "shortest_Å": 2.2, "mean_Å": 2.39}}, "charge_e": -1.81, "volume_Å³": 13.9, "moment_μB": 0.0, "atoms_near": "Si 1.49 -1.35 -0.07; Si -0.51 -0.84 -1.91; Ti 0.29 2.17 0.12; Ti -0.28 -0.13 2.37; Ti -2.35 0.19 -0.52; Ti -0.89 -2.27 0.34; Ti 1.61 0.62 -1.81; Ti 2.73 0.47 0.99; Si -0.94 1.71 -2.28; Si 1.30 1.82 2.52; Si -2.74 -1.00 1.73; Si -2.23 2.49 0.81"}, "host_atoms_displaced_over_1_Å_at_the_start": {}, "rise_in_the_cell's_pressure_on_insertion_GPa": 0.39, "estimated_change_at_a_relaxed_volume_eV": {"solution_energy": -0.01, "barrier": 0.0}, "at_the_top": {"neighbours": {"Si": {"count": 2, "shortest_Å": 2.09, "mean_Å": 2.1}, "Ti": {"count": 4, "shortest_Å": 2.2, "mean_Å": 2.25}}, "charge_e": -1.72, "volume_Å³": 12.9, "moment_μB": 0.0, "atoms_near": "Si 1.87 -0.93 -0.13; Si 0.11 -0.60 -2.01; Ti -1.99 0.29 -0.91; Ti 0.47 -0.07 2.21; Ti 0.95 2.05 -0.16; Ti -0.29 -2.26 0.08; Si -2.01 -0.83 1.45; Si -1.58 2.56 0.50; Si -0.28 1.81 -2.58; Ti 2.36 0.70 -2.12; Si 2.06 1.87 2.23; Si -1.58 1.31 2.93"}, "moving_most_across_the_top": "the guest", "at_the_end": {"neighbours": {"Si": {"count": 3, "shortest_Å": 2.04, "mean_Å": 2.08}, "Ti": {"count": 3, "shortest_Å": 2.18, "mean_Å": 2.3}}, "charge_e": -1.89, "volume_Å³": 14.3, "moment_μB": 0.0}, "jump_Å": 2.15, "neighbours_left_behind": 4, "other_atoms_that_moved_over_1_Å": [], "band": [[0.0, 0.0], [0.3, 0.08], [0.7, 0.31], [1.1, 0.2], [1.4, 0.26], [1.8, 0.25], [2.1, 0.19]], "other_bands'_tops_eV": ["0.31", "0.34", "1.00 (unfinished)"], "moved_with_spin": false, "rise_in_the_cell's_pressure_from_start_to_top_GPa": -0.04}}], "run_times": ["a search for paths on the learned potential PET-MAD-S 1.6 (109 atoms): 1,988 s on 16 vCPUs (AMD EPYC).", "r²SCAN relaxations and elastic bands in our DFT code, for a guest in a void, 15 runs (109 atoms): 22 to 77 s each on one H100.", "searches for saddles and their ends with a learned potential, and not DFT, 7 runs (109 atoms): 84 to 204 s each on one shared H100.", "a search for paths on the learned potential PET-MAD-S 1.6, 2 runs (109 atoms): 1,218 to 1,674 s each on 4 vCPUs (AMD EPYC).", "searches for lower electronic states, and single points in r²SCAN, PBEsol and RPBE, in our DFT code, 8 runs (108 to 109 atoms): 34 to 103 s each on one H100.", "r²SCAN relaxation of an element's crystal in our DFT code (12 atoms): 8 s on 8 vCPUs (AMD EPYC).", "PBEsol relaxation of an element's crystal in our DFT code (12 atoms): 7 s on 8 vCPUs (AMD EPYC).", "RPBE relaxation of an element's crystal in our DFT code (12 atoms): 7 s on 8 vCPUs (AMD EPYC).", "searches for lower electronic states, and single points in r²SCAN, PBEsol and RPBE, in our DFT code, 2 runs (108 atoms): 31 to 33 s each on one H200."]}